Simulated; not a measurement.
{"formula": "Ba2LuTcO6", "space_group": "Fm-3m", "property": "band gap", "method": {"name": "HSE06, without phonons or spin–orbit coupling", "program": "dft", "known_error": "In our one test on a magnet of a 4d or 5d metal HSE06's gap was about 2 eV wider than the measured one, and in 44 magnetic insulators of 3d metals it missed by 0.7 eV on average."}, "notes": ["The least direct gap is taken within one spin.", "HSE06's band edges were sought on its k-mesh, at points where the ground state's bands lie at or near their edges, and where its own levels pointed to a narrower gap. So a place that symmetry doesn't fix is usually taken from those bands, and is only rough.", "Coordinates of k are in the reciprocal axes of the conventional cell.", "The remaining notes are on the crystal's structure and ground state.", "Without a U, r²SCAN can turn an insulating oxide or halide with moments into a metal.", "r²SCAN can give a metal moments that are too large, or that the real one lacks, and can choose the wrong order."], "caution": "Some of these results are doubtful; see the notes after them.", "values": {"band_gap_eV": 0.75, "gap_type": "indirect", "valence_top_at": "X", "conduction_bottom_at": "Γ", "least_direct_gap_eV": 1.44, "least_direct_gap_at": "near k = (0.6, 0.2, 0.2)"}, "structure": {"cell": {"a": 8.297}, "sites": [["Ba", "8c", 0.25, 0.25, 0.25], ["Lu", "4a", 0, 0, 0], ["Tc", "4b", 0.5, 0.5, 0.5], ["O", "24e", 0.2632, 0, 0]], "relaxed_in": "r²SCAN", "starting_structure": "a guess, made by putting other elements into another crystal's structure, and relaxing or resizing it with learned potentials"}, "ground_state": {"method": "r²SCAN", "program": "dft", "energy_above_hull_meV_per_atom": 0, "band_gap_eV": 0.0, "magnetic_order": "ferromagnetic"}, "notes_on_the_results": {"notes": ["Both edges belong to the majority spin.", "HSE06's state is the lower of two that were found with the d or f orbitals filled differently, by 29 meV per atom.", "HSE06 can hold up moments and open a false gap in a compound of a 4d or 5d metal that is really a metal, as many ruthenates and molybdates are.", "The structure was relaxed as a metal's, since r²SCAN leaves it no gap.", "The remaining notes are on the crystal's structure and ground state.", "The Tc ions lie on a symmetry axis and, by a rough count from the net moment, may have their d level partly filled. Uniform strains that split it led to no clearly lower state, but no run started from a Jahn–Teller distortion that alternates from ion to ion. So r²SCAN could have missed a gap that needs such a distortion, or an order of the orbitals or charges."]}, "run_times": {"this_property": ["HSE06 single point with band energies (10 atoms, 5×5×5 k-mesh, bands at 6 k-points, spin-polarised): 5.5 min on 16 vCPUs (Intel Xeon).", "PBEsol+U single point, 2 runs (10 atoms, 16 k-points, spin-polarised): 8 to 11 s each on 4 vCPUs (Intel Xeon).", "PBEsol+U search for the lowest filling of the orbitals (10 atoms, 16 k-points, spin-polarised, light settings): 61 s on 4 vCPUs (Intel Xeon).", "PBEsol+U single point, 2 runs (10 atoms, 16 k-points, spin-polarised): 11 to 12 s each on 4 vCPUs (Intel Xeon).", "HSE06 single point with band energies (10 atoms, 5×5×5 k-mesh, bands at 6 k-points, spin-polarised): 79 s on 16 vCPUs (Intel Xeon).", "Together these used 1.9 vCPU-hours."]}}